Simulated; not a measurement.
{"material": "BaGeO₃/Ba₀.₅Sr₀.₅Hf₀.₂₅Ge₀.₇₅O₃ on Ba₀.₅Sr₀.₅Hf₀.₂₅Ge₀.₇₅O₃(001)", "family": "junctions of perovskite oxides", "design": {"substrate": "Ba0.5Sr0.5Hf0.25Ge0.75O3", "face": "001", "first": "BaGeO3", "second": "Ba0.5Sr0.5Hf0.25Ge0.75O3"}, "method": "PAW at 520 eV. Each layer is relaxed in r²SCAN as a strained bulk crystal. Its band edges are those of a dielectric-dependent hybrid, which is PBE0 with its share of exact exchange set once to the inverse of the layer's electronic permittivity in r²SCAN. r²SCAN adds the shifts from a finer k-mesh and from spin–orbit coupling. The potentials at the atoms of an r²SCAN superlattice line up the two layers, whose middles are held while the interfaces relax, and the barriers are the mean of its two interfaces'.", "check_against_measurements": {"summary": "The barrier for holes was compared with five measured junctions (Schafranek et al., 2011; Treske et al., 2015; Baniecki et al., 2017; Kim et al., 2019; Hoffmann et al., 2026), which are too few for a verdict. Two of the five are photoemission values that their authors think 0.3 and 0.4 eV too small, and two more junctions were left out since laboratories disagree. Its mean error was 0.58 eV in a value, more than the measured values' mean size of 0.34 eV, and 0.43 eV in a change between two junctions, which beats predicting no change (0.73 eV) only through one of the five. Two barriers calculated as 1.1 eV were measured as 0.16 and 0.30 eV, and one calculated as −0.54 eV as 0.15 eV. HSE06, which hadn't been chosen beforehand, did better on the same five, with 0.37 eV in a value and 0.16 eV in a change. The barrier for electrons did worse than predicting no change, with a mean error of 1.2 eV on six junctions, whose values were derived from valence offsets and gaps, or from tunnelling fits that their authors call underestimates (Kim et al., 2017 and 2019; Cho et al., 2021). Alloys and the gaps are unchecked.", "properties": {"barrier for holes": {"bar": "missed, with too few cases, an error in a change of 0.43 eV, against a bar of 0.35 and 0.73 for predicting no change, and an error in a value of 0.58 eV, against a bar of 0.17", "least_change_taken_as_resolved": "0.75 eV"}}, "failed": {"barrier for electrons": "an error in a change of 0.83 eV, against a bar of 0.13 and 0.27 for predicting no change"}}, "no_result": "A layer has next to no gap in r²SCAN, so it has no permittivity to set the hybrid by.", "run_times": ["r²SCAN relaxation of a strained layer in the DFT code, 4 runs (20 atoms): 30 to 76 s each on 16 vCPUs (AMD EPYC, Intel Xeon).", "r²SCAN bands and permittivity of a strained layer in the DFT code, with no result: 8 s on 16 vCPUs (AMD EPYC).", "r²SCAN bands and permittivity of a strained layer in the DFT code (20 atoms): 142 s on 16 vCPUs (AMD EPYC).", "r²SCAN relaxation of the superlattice (120 atoms): 223 s on 16 vCPUs (AMD EPYC)."]}